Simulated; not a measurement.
{"reaction": "B(vinyl)Cl2 → BHCl2 + C2H2", "what": "β-Hydride elimination from vinyl in dichloro(vinyl)borane, in the gas", "ligands": {"vinyl": "vinyl"}, "about": "Each species is calculated as one uncharged molecule in vacuum, in its lowest form found, whatever its form in a real solid, liquid or vapour. Molecules are chosen to fill series, and some have never been made.", "series": ["β-Hydride elimination from vinyl in M(vinyl)Cl2, in the gas", "β-Hydride elimination from X in BCl2X, in the gas", "β-Hydride elimination from vinyl in B(vinyl)Z2, in the gas"], "method": {"program": "The DFT code, in Gaussian basis sets, with all electrons and scalar relativity (X2C).", "structures": "Shapes, conformers and spins were searched with the learned potential OrbMol-v2. The lowest few of each spin were then relaxed in PBE0-D3(BJ), which also gave the harmonic vibrations. That used x2c-TZVPPall on C and H, and the energies' basis on other atoms.", "energies": "Single points on those structures, each with a search for lower electronic states, in x2c-TZVPPall (quadruple zeta from K on) with added diffuse functions, and with no counterpoise correction. Open shells are unrestricted, and so is a singlet where that lowers it. Each species has the spin that is lowest in ωB97M-V, which is the main method. ωB97M(2) is a double hybrid.", "CCSD(T)": "On restricted Hartree–Fock orbitals, in x2c-TZVPPall, plus MP2's change on going to x2c-QZVPPall with added diffuse functions. Hf to Hg instead have cc-pwCVTZ-PP and cc-pwCVQZ-PP, with core potentials. The valence is correlated, with any shells just under it, and the rest is frozen. It isn't extrapolated to a complete basis.", "thermal_terms": "An ideal gas at 1 bar, of rigid rotors with PBE0-D3(BJ)'s unscaled harmonic vibrations. The entropy of modes under about 100 cm⁻¹ is damped by Grimme's formula. Only one conformer counts, so entropies and free energies of floppy molecules are rough. All the methods share these terms, and the spin–orbit shift.", "charges_and_bond_orders": "Intrinsic charges and spin populations come from the DFT code's own form of intrinsic atomic orbitals, and bond orders are Wiberg–Mayer indices in similar orbitals.", "spin_orbit_coupling": "Only degenerate radicals' first-order lowering is counted, from their PBE0 orbitals, or for a free atom from the DFT code's built-in PBE atom."}, "check_against_measurements": "This kind of step is unchecked, as the check had no such case. On 16 measured enthalpies of reductive elimination (of H2, CH4, SiH4 or a halogen, mostly from groups 13 and 14), ωB97M-V is off by a mean of 11 kJ/mol (3.7%), and passes the marks that were set beforehand.", "check_of_the_search": "Of 139 random reactions that were searched again, with 2.5 times the effort and other random starts, 0 of 263 species and 2 of 32 saddles came out over 4 kJ/mol lower. The largest fall in a barrier was 41 kJ/mol (13%). The reaction enthalpies moved by a mean of 0.1 kJ/mol (0.04%). That leaves out 1 whose repeat hadn't ended.", "products_less_reactants": {"enthalpy_at_298_K_kJ_per_mol": {"ωB97M-V": 204.3, "PBE0-D3(BJ)": 226.3, "r²SCAN-D4": 218.2, "ωB97M(2)": 200.6, "CCSD(T)": 196.7}, "agreement": "The 5 values agree on its sign. They span 30 kJ/mol, or 15% of ωB97M-V's.", "its_parts_kJ_per_mol": {"ωB97M-V electronic energy": 219.8, "spin–orbit shift": 0.0, "PBE0-D3(BJ) zero-point energy": -19.4, "heating to 298 K": 3.9}, "PBE0-D3(BJ)_entropy_at_298_K_J_per_mol_K": 141, "ωB97M-V_Gibbs_energy_at_1_bar_kJ_per_mol": {"298 K": 162, "500 K": 133, "700 K": 103}, "D3(BJ)_dispersion's_part_of_PBE0's_value_kJ_per_mol": 8.1}, "barrier": {"path": "One step, in the reactant's spin, in which a hydrogen moves from the ligand's β carbon to the centre, through a four-membered ring. No other mechanism was searched, and one may be faster.", "search": "It's the lowest found in 16 tries with the learned potential OrbMol-v2, refined in PBE0-D3(BJ). It was followed downhill to both sides in PBE0-D3(BJ) too.", "check_against_measurements": "This reaction counts as unchecked, as the check had too few cases like it. A check on 9 measured activation energies (of β-hydride elimination from alkyls of B, Al and Ga, and of the decay of SiH4, Si2H6 and GeH4) missed its marks, as only 5 gave a saddle in PBE0. With ωB97M-V added for such saddles, 9 of the same cases give one, and ωB97M-V is off by a mean of 10 kJ/mol (6.3%), and most on Si2H6, whose saddle lies under its products. Its changes between like molecules are 83% off, and too few are clear for a verdict.", "from_the_separate_reactants_to_the_saddle_without_tunnelling": {"enthalpy_at_298_K_kJ_per_mol": {"ωB97M-V": 245.1, "PBE0-D3(BJ)": 247.3, "r²SCAN-D4": 247.3, "ωB97M(2)": 251.3, "CCSD(T)": 253.6}, "agreement": "The 5 values agree on its sign. They span 9 kJ/mol, or 3% of ωB97M-V's.", "its_parts_kJ_per_mol": {"ωB97M-V electronic energy": 259.6, "spin–orbit shift": 0.0, "PBE0-D3(BJ) zero-point energy": -14.1, "heating to 298 K": -0.4}, "PBE0-D3(BJ)_entropy_at_298_K_J_per_mol_K": -6, "ωB97M-V_Gibbs_energy_at_1_bar_kJ_per_mol": {"298 K": 247, "500 K": 247, "700 K": 247}, "D3(BJ)_dispersion's_part_of_PBE0's_value_kJ_per_mol": -1.3}, "saddle_in_PBE0-D3(BJ)": {"imaginary_wavenumber_cm⁻¹": 398, "breaking": [{"bond": "C–H", "length_Å": 1.833, "order": 0.12}, {"bond": "B–C", "length_Å": 1.717, "order": 0.59}], "forming": [{"bond": "B–H", "length_Å": 1.224, "order": 0.76}], "moving_hydrogen's_intrinsic_charge_e": 0.1, "centre's_intrinsic_charge_e": -0.02, "atoms_Å": "B 0.000 0.000 0.000; C -0.358 -0.194 -1.806; C -1.228 0.366 -1.142; H 0.931 -0.568 -0.557; H 0.267 -0.649 -2.544; H -2.140 0.864 -0.886; Cl 0.591 1.599 0.645; Cl -0.749 -1.145 1.205"}}, "rates": {"method": "Transition-state theory for this one path, with no tunnelling or recrossing. It's capped where the step or its reverse would outrun the collisions of hard spheres 5 Å across. It's the forward rate alone, in the high-pressure limit, so a small molecule at a reactor's pressure can be far slower, and a surface far faster. The rates aren't checked against measurements, and an error of 10 kJ/mol changes one 8-fold at 300 °C. The methods share their entropies, whose error can be tenfold too, and isn't in the spread.", "200 °C": {"log10_of_the_rate_per_s": {"ωB97M-V": -14.3, "PBE0-D3(BJ)": -14.6, "r²SCAN-D4": -14.5, "ωB97M(2)": -15.0, "CCSD(T)": -15.2}, "spread_across_methods_in_powers_of_ten": 0.9, "in_ωB97M-V": {"set_by": "the saddle", "ΔH_kJ_per_mol": 246, "log10_of_the_prefactor_of_exp(−ΔH/RT)_per_s": 12.8}}, "300 °C": {"log10_of_the_rate_per_s": {"ωB97M-V": -9.5, "PBE0-D3(BJ)": -9.7, "r²SCAN-D4": -9.7, "ωB97M(2)": -10.0, "CCSD(T)": -10.2}, "spread_across_methods_in_powers_of_ten": 0.8, "in_ωB97M-V": {"set_by": "the saddle", "ΔH_kJ_per_mol": 246, "log10_of_the_prefactor_of_exp(−ΔH/RT)_per_s": 12.9}}, "400 °C": {"log10_of_the_rate_per_s": {"ωB97M-V": -6.0, "PBE0-D3(BJ)": -6.2, "r²SCAN-D4": -6.2, "ωB97M(2)": -6.5, "CCSD(T)": -6.7}, "spread_across_methods_in_powers_of_ten": 0.7, "in_ωB97M-V": {"set_by": "the saddle", "ΔH_kJ_per_mol": 246, "log10_of_the_prefactor_of_exp(−ΔH/RT)_per_s": 13.0}}}, "species": [{"species": "B(vinyl)Cl2", "name": "dichloro(vinyl)borane", "formula": "C2H3BCl2", "spin": "singlet", "starts_relaxed": {"by the learned potential": 32, "by DFT, until clearly higher": 3}, "in_PBE0-D3(BJ)": {"bonds_to_the_centre": [{"ligand": "vinyl", "count": 1, "distances_Å": {"B–C": 1.536}, "bond_order": 1.06, "relaxed_force_constant_N_per_m": 424, "ligand's_intrinsic_charge_e": -0.05}, {"ligand": "Cl", "count": 2, "distances_Å": {"B–Cl": 1.75}, "bond_order": 1.21, "relaxed_force_constant_N_per_m": 344, "ligand's_intrinsic_charge_e": -0.07}], "angles_degrees": {"C–B–Cl": [120, 122], "Cl–B–Cl": [118]}, "centre's_charge_e": {"intrinsic": 0.2, "Bader": 2.04}, "dipole_moment_D": 1.95, "highest_filled_level_eV": -8.56, "orbital_gap_eV": 6.32, "zero_point_energy_kJ_per_mol": 129.9, "entropy_at_298_K_J_per_mol_K": 326, "strongest_harmonic_infrared_bands_[cm⁻¹,km/mol]": [[927, 222], [1030, 204], [1146, 132], [1448, 80], [1675, 60]], "atoms_Å": "B 0.000 0.000 0.000; C 1.399 -1.331 -1.632; C 0.640 -0.265 -1.371; H 1.602 -2.075 -0.869; H 1.840 -1.499 -2.608; H 0.462 0.455 -2.166; Cl -0.982 1.428 0.242; Cl 0.217 -1.089 1.355"}}, {"species": "BHCl2", "name": "dichloroborane", "formula": "HBCl2", "spin": "singlet", "starts_relaxed": {"by the learned potential": 16, "by DFT, until clearly higher": 3}, "in_PBE0-D3(BJ)": {"bonds_to_the_centre": [{"ligand": "H", "count": 1, "distances_Å": {"B–H": 1.186}, "bond_order": 0.95, "relaxed_force_constant_N_per_m": 395, "ligand's_intrinsic_charge_e": 0.03}, {"ligand": "Cl", "count": 2, "distances_Å": {"B–Cl": 1.734}, "bond_order": 1.27, "relaxed_force_constant_N_per_m": 369, "ligand's_intrinsic_charge_e": -0.05}], "angles_degrees": {"Cl–B–Cl": [121], "Cl–B–H": [120]}, "centre's_charge_e": {"intrinsic": 0.07, "Bader": 2.01}, "dipole_moment_D": 0.47, "highest_filled_level_eV": -9.27, "orbital_gap_eV": 7.47, "zero_point_energy_kJ_per_mol": 39.0, "entropy_at_298_K_J_per_mol_K": 268, "strongest_harmonic_infrared_bands_[cm⁻¹,km/mol]": [[745, 27], [783, 9], [911, 177], [1095, 256], [2697, 69]], "atoms_Å": "B 0.000 0.000 0.000; H -0.209 -0.085 -1.164; Cl 1.224 1.085 0.574; Cl -0.923 -0.961 1.110"}}, {"species": "C2H2", "name": "acetylene", "formula": "C2H2", "smiles": "C#C", "spin": "singlet"}], "run_times": ["search over shapes, conformers and spins, with the learned potential OrbMol-v2, 3 runs (4 to 8 atoms): 14 to 42 s each on 4 vCPUs (AMD EPYC).", "PBE0-D3(BJ) relaxations and vibrations, in the DFT code, 3 runs (4 to 8 atoms): 8 to 103 s each on 4 vCPUs (AMD EPYC).", "single points in four functionals, with PBE0's charges and bond orders, in the DFT code, 4 runs (4 to 8 atoms): 18 to 41 s each on 4 vCPUs (AMD EPYC).", "CCSD(T) in a triple-zeta basis, and MP2 in a quadruple-zeta one, in the DFT code, 2 runs (8 atoms): 23 to 29 s each on 8 vCPUs (AMD EPYC).", "CCSD(T) in a triple-zeta basis, and MP2 in a quadruple-zeta one, in the DFT code, 2 runs (4 atoms): 8 to 15 s each on 4 vCPUs (AMD EPYC).", "search for the saddle point, with the learned potential OrbMol-v2 (8 atoms): 66 s on 4 vCPUs (AMD EPYC).", "PBE0-D3(BJ) saddle search and vibrations, in the DFT code (8 atoms): 147 s on 4 vCPUs (AMD EPYC)."]}